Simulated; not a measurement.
{"formula": "Mn2Pd3Au3", "space_group": "Immm", "property": "Bader charges", "method": {"name": "r²SCAN, with Bader's analysis of the density", "program": "our DFT code", "known_error": "In our tests on over 100 crystals, our DFT code's and VASP's mean charges of an element differed by 0.01 e in the median, and by about 0.3 e at most, in perchlorates, where our DFT code's match a calculation with all the electrons."}, "notes": ["Sites are numbered by element in the order of the structure's list, and are given only where an element's atoms differ by 0.05 e or more.", "A Bader charge is not an oxidation state: in a salt it's usually smaller, and in an alloy it also counts how the atoms share the space.", "Our own script averages the atoms' charges, and gives any maximum of the density on a bond between two like atoms of a non-metal or metalloid to those atoms.", "Electrons between the atoms, as in an electride, count as an atom's unless the density has a maximum there.", "The values leave out spin–orbit coupling.", "The remaining notes are on the crystal's structure and ground state.", "r²SCAN can give a metal moments that are too large, or that the real one lacks, and can choose the wrong order."], "caution": "The crystal's structure or ground state is in some doubt; see the notes after the results.", "structure": {"cell": {"a": 4.701, "b": 4.722, "c": 11.525}, "sites": [["Mn", "4i", 0, 0, 0.248], ["Pd", "2a", 0, 0, 0], ["Pd", "4j", 0.5, 0, 0.3709], ["Au", "2c", 0.5, 0.5, 0], ["Au", "4j", 0.5, 0, 0.131]], "relaxed_in": "r²SCAN", "starting_structure": "a calculated one from the Alexandria database"}, "values": {"mean_charges_e": {"Mn": 1.01, "Pd": -0.25, "Au": -0.42}, "charges_of_unlike_sites_e": {"Pd1": -0.13, "Pd2": -0.32, "Au1": -0.23, "Au2": -0.51}, "mean_basin_volumes_Å3": {"Mn": 10.8, "Pd": 16.7, "Au": 18.7}}, "ground_state": {"method": "r²SCAN", "program": "our DFT code", "energy_above_hull_meV_per_atom": 98, "magnetic_order": "ferromagnetic"}, "notes_on_the_results": {"notes": ["The remaining notes are on the crystal's structure and ground state.", "The crystal lies 98 meV per atom above another structure of this formula, one from our own calculations in space group Cmmm."]}, "run_times": {"this_property": ["Our DFT code, r²SCAN single point with Bader charges (8 atoms, 864 k-points, spin-polarised): 35 s on 16 vCPUs (AMD EPYC)."]}}